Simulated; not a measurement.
{"formula": "CsLiUCl5", "space_group": "C2/c", "property": "orbital make-up of the electronic states", "method": {"name": "r²SCAN+U (U = 1 eV on uranium), with Löwdin's projections of the states", "program": "dft", "known_error": "We haven't tested it with a U on an f shell, and without a U another choice of orbitals often changes a share by 10 to 60% of itself, and typically moves a centre by 0.1 eV, or by 0.3 for an early metal's d and 0.7 for a metal's p."}, "notes": ["The DFT code projects the states on free atoms' orbitals, made orthogonal by Löwdin's method, and our own script averages over energy, so counts and shares are approximate.", "A shell's centre is the mean energy of the middle 80% of its filled states, over all its element's atoms, and its marks are the means around their 10% and 90% points. Its count includes its share of the bonds, so a formally empty shell has one too.", "Energies are from the valence-band top, and states are counted down to −12 eV, or −17 for Cs 5p, U 6d and Cl 3p. A shell may have gaps between its marks, so its centre is a mean and needn't be a level. Weight in a distant band can pull a mark far out, and the centre too.", "The U lowers the filled states of the shell that it acts on and raises the empty ones, so these figures depend on its size.", "In reality the 5f states of U are much changed by spin–orbit coupling and by correlation, which are left out, so their figures are only a rough guide.", "The shares of the highest filled and the lowest empty state are means over any states that are degenerate with them. Those within 0.3 eV can differ, since a flatter band nearby can outweigh that state.", "The rest of the states lies in shells that aren't named, such as most elements' outer s, or in no orbital, as between the atoms. Most metals' empty p shells aren't projected on, so their neighbours' counts and shares take in part of that weight.", "The empty d shell of Cs isn't projected on, so the other atoms' shares take in part of that weight.", "The d shell of U is wide enough to take in part of the neighbours' states, so its weight in the filled states can be too high.", "These states are calculated without spin–orbit coupling, which would split Cs 5p.", "The remaining notes are on the crystal's structure and ground state.", "The ground state's moments on uranium are the spins alone, without the orbital moments that spin–orbit coupling brings. The real moments on uranium, and their order, may be quite different, or they may vanish.", "In our tests on UO₂, CeO₂ and CeF₃, the gap in r²SCAN+U was about 1 to 3 eV too narrow (against the measured gaps in Chen and Kaltsoyannis, J. Phys. Chem. C 126, 11426, 2022; Lukens et al., Chemical Science, 2023; and Itoh et al., Journal of Luminescence, 2009).", "With spin–orbit coupling a gap in r²SCAN+U is usually too narrow, so it needn't be nearer the real one than the gap without.", "r²SCAN+U can choose the wrong magnetic order, or give one to a crystal that really has none."], "caution": "The crystal's structure or ground state is in some doubt; see the notes after the results.", "structure": {"cell": {"a": 9.248, "b": 12.484, "c": 10.362, "beta": 112.81}, "sites": [["Cs", "4e", 0, 0.3476, 0.25], ["Li", "4e", 0, 0.6915, 0.25], ["U", "4a", 0, 0, 0], ["Cl", "4e", 0, 0.0772, 0.25], ["Cl", "8f", 0.1004, 0.2021, 0.6095], ["Cl", "8f", 0.1949, 0.4258, 0.9176]], "relaxed_in": "r²SCAN+U (U = 1 eV on uranium)", "starting_structure": "a calculated one from the Alexandria database"}, "values": {"filled_shells": {"Cs 5p": {"electrons_per_atom": 6.0, "centre_eV": -8.72, "lower_mark_eV": -8.8, "upper_mark_eV": -8.6}, "U 6d": {"electrons_per_atom": 1.6, "centre_eV": null, "lower_mark_eV": null, "upper_mark_eV": -3.9}, "U 5f": {"electrons_per_atom": 3.2, "centre_eV": -0.15, "lower_mark_eV": -2.2, "upper_mark_eV": 0.0}, "Cl 3p": {"electrons_per_atom": 5.5, "centre_eV": -3.99, "lower_mark_eV": -5.0, "upper_mark_eV": -3.4}}, "shares_within_0.3_eV_of_the_valence_band_top_percent": {"U 5f": 96, "Cl 3p": 4, "the rest": 1}, "shares_within_0.3_eV_of_the_conduction_band_bottom_percent": {"U 5f": 68, "U 6d": 22, "Cl 3p": 4, "the rest": 5}, "shares_of_the_highest_filled_state_percent": {"U 5f": 94, "Cl 3p": 5}, "shares_of_the_lowest_empty_state_percent": {"U 6d": 87, "Cl 3p": 6, "the rest": 7}, "other_spins_edge_below_the_valence_band_top_eV": 3.18, "other_spins_edge_above_the_conduction_band_bottom_eV": 0.6, "top_and_bottom_have_opposite_spins": false}, "ground_state": {"method": "r²SCAN+U", "program": "dft", "energy_above_hull_meV_per_atom": 41, "magnetic_order": "ferromagnetic", "kind_of_order_is_decided_in_this_method": false}, "notes_on_the_results": {"notes": ["Part of U 6d lies far down, among the s bands, which pull its lower mark down to −16.2 eV, and can pull its centre too, which comes out at −6.59 eV, so neither is given as a value.", "The highest energy at which Cs 5p holds most of the states is −8.67 eV, and the next band begins 2.60 eV above that.", "The remaining notes are on the crystal's structure and ground state.", "The magnetic order is undecided, since the lowest states are too close to rank with confidence.", "The electrons with a U may settle in several states, and this is the lowest that a search found in this cell."]}, "run_times": {"this_property": ["r²SCAN+U single point with density of states (16 atoms, 48 k-points, 384-point k-mesh for the density of states, spin-polarised): 73 s on 16 vCPUs (AMD EPYC)."]}}